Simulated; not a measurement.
{"formula": "BaCrAsO6", "space_group": "P312", "property": "dielectric response", "method": {"name": "r²SCAN+U (U = 1 eV on Cr) finite displacements for the vibrations and the Born charges, by forces and Berry phases, and HSE06 perturbation theory for the electronic permittivity, at 0 K, in its magnetic order and averaged over that order's domains", "program": "dft", "known_error": "In our tests of this method on magnetic insulators in which HSE06 gave a value, most of them with a U, the electronic permittivity was typically 5% from the measured one (12 crystals, whose mean errors reached 10%), and the static one typically 7% (15, many measured at room temperature, whose mean errors reached 21%)."}, "notes": ["Perturbation theory here doesn't take r²SCAN with spin, so the electronic permittivity is HSE06's, on the same structure.", "The indices and the reflectance, at normal incidence, hold well below the gap and above the vibrations, and the polarisability is by Clausius and Mossotti's relation. A single permittivity is a mean over directions, and the single index and the reflectance follow from the mean electronic permittivity. The principal indices are listed lowest first, and the birefringence is their spread.", "Tensors have x along a and y in the plane of a and b, and a Born tensor is that of the atom at its site's listed position, with a row for each direction of the field.", "The listed frequencies are harmonic, at Γ and transverse, with each degenerate set given once. Stability away from Γ wasn't calculated.", "The static permittivity is for a cell that keeps its shape, so it leaves out any part from a piezoelectric strain.", "The remaining notes are on the crystal's structure and ground state.", "In our tests on oxides, the gap in r²SCAN with a U missed measured ones by 0.5 eV on average, and was about as often too wide as too narrow.", "r²SCAN+U can choose the wrong magnetic order, or give one to a crystal that really has none."], "caution": "Some of these results are doubtful; see the notes after them.", "structure": {"cell": {"a": 4.968, "c": 5.719}, "sites": [["Ba", "1a", 0, 0, 0], ["Cr", "1d", "1/3", "2/3", 0.5], ["As", "1f", "2/3", "1/3", 0.5], ["O", "6l", 0.407, 0.0038, 0.6858]], "relaxed_in": "r²SCAN+U (U = 1 eV on Cr)", "starting_structure": "a calculated one from the Alexandria database"}, "values": {"static_permittivity": 14.1, "electronic_permittivity": 4.27, "ionic_permittivity": 9.83, "refractive_index": 2.07, "principal_refractive_indices": [1.839, 2.171, 2.171], "birefringence": 0.332, "reflectance_below_the_gap": 0.121, "electronic_polarisability_Å3_per_formula_unit": 15.2, "static_permittivity_tensor": [[16.6, 0, 0], [0, 16.6, 0], [0, 0, 9.19]], "electronic_permittivity_tensor": [[4.71, 0, 0], [0, 4.71, 0], [0, 0, 3.38]], "born_charges_e": [{"site": "Ba", "mean": 3.0, "tensor": [[2.56, 0, 0], [0, 2.56, 0], [0, 0, 3.87]]}, {"site": "Cr", "mean": 4.48, "tensor": [[5.24, 0, 0], [0, 5.24, 0], [0, 0, 2.97]]}, {"site": "As", "mean": 4.54, "tensor": [[6.1, 0, 0], [0, 6.1, 0], [0, 0, 1.43]]}, {"site": "O", "mean": -2.0, "tensor": [[-1.5, 0.5, 0.42], [0.37, -3.13, -0.59], [0.5, -0.3, -1.38]]}], "infrared_active_frequencies_cm-1": [94, 117, 184, 207, 263, 344, 381, 441, 514, 550, 605, 674, 709], "permittivity_that_each_adds": [2.51, 1.48, 0.04, 0.04, 0.13, 2.52, 0.24, 1.81, 0.1, 0.66, 0.06, 0.22, 0.0], "other_optical_frequencies_cm-1": [261, 702, 725], "highest_polar_longitudinal_frequency_cm-1": 748}, "ground_state": {"method": "r²SCAN+U", "program": "dft", "energy_above_hull_meV_per_atom": 120, "magnetic_order": "antiferromagnetic"}, "notes_on_the_results": {"notes": ["Of the 9.83 that the ions add to the mean permittivity, 2.52 comes from the vibration at 344 cm⁻¹ (kinetic energy 67% O and 32% As), 2.51 from that at 94 cm⁻¹ (62% Ba, 17% O and 13% As) and 1.81 from that at 441 cm⁻¹ (88% O and 12% As). The polar vibrations' mean frequency, weighted by what each adds and taken over inverse squares, is 150 cm⁻¹.", "The lowest optical vibration's kinetic energy is 62% Ba, 17% O and 13% As, and the highest one's 100% O.", "Where the gap without exact exchange is narrow or closed, as it is here, HSE06's electronic permittivity can be far off.", "For comparison, the crystal was relaxed again and calculated wholly in PBEsol, with a U of 2.8 eV on Cr. Its volume there is 1.0% smaller. Its gap on the k-mesh is then 1.08 eV. That gives a mean electronic permittivity of 5.21 and a static one of 15.6, with the lowest vibration at 91 cm⁻¹. That relaxation, and any run in PBEsol with phonons or Berry phases, count in this record's times, but not in its values."]}, "run_times": {"this_property": ["r²SCAN+U finite-difference Γ-point phonons with their ground state (18 atoms, 96 k-points, spin-polarised): 18 min on 16 vCPUs (Intel Xeon).", "r²SCAN+U single point with Berry-phase polarisation, 28 runs (18 atoms, 8×8×8 k-mesh, spin-polarised): 55 s to 4.0 min each on 16 vCPUs, summing to 76 min.", "HSE06 single point (18 atoms, 36 k-points, spin-polarised): 9.4 min on 16 vCPUs (Intel Xeon).", "HSE06 DFPT permittivity and Born charges with their ground state (18 atoms, 36 k-points, further k-points of its own for the field's response, spin-polarised): 6.0 min on 32 vCPUs (Intel Xeon).", "PBEsol+U single point, 4 runs (18 atoms, spin-polarised): from 13 s (24 k-points, light settings) to 20 s (36 k-points) on 4 vCPUs (AMD EPYC), summing to 63 s.", "PBEsol+U single point (18 atoms, 168 k-points, spin-polarised): 25 s on 16 vCPUs (AMD EPYC).", "PBEsol+U search for the lowest filling of the orbitals, 2 runs (18 atoms, 12 k-points, spin-polarised, light settings): 8 to 36 s each on 4 vCPUs (AMD EPYC).", "PBEsol+U relaxation (18 atoms, 36 k-points, spin-polarised, 6 steps): 16 s on 16 vCPUs (AMD EPYC).", "PBEsol+U single point with band energies, 3 runs (18 atoms, 168 k-points, spin-polarised): from 23 s (bands at 27 k-points) to 46 s (bands at 106 k-points) on 16 vCPUs (AMD EPYC), summing to 94 s.", "PBEsol+U DFPT Γ-point phonons, permittivity and Born charges with their ground state (18 atoms, 96 k-points, further k-points of its own for the field's response, spin-polarised): 3.3 min on 16 vCPUs (Intel Xeon).", "Together these used 32 vCPU-hours."]}}